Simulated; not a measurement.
{"formula": "LaAsO3", "space_group": "P2_1/m", "property": "Seebeck coefficient against doping and temperature", "of": {"carriers": "electrons"}, "method": {"name": "Boltzmann equation at a constant relaxation time, on r²SCAN's bands with spin–orbit coupling", "program": "The DFT code and BoltzTraP2 26.3.1"}, "notes": ["BoltzTraP2 interpolated the bands from 297 k-points that symmetry leaves distinct, and misses further points near the edges by about 1 meV.", "Each mass is that of one parabolic band with as many electrons and the same conductivity or Seebeck coefficient.", "The values without an axis are for grains of all orientations side by side. In so low a symmetry the axes are the conductivity's principal ones, which are found anew at each doping and temperature.", "While one sign of carrier conducts, the coefficient depends on how the relaxation time changes with energy, and not on its length. The second set of values has scattering in proportion to the density of states, which in doped crystals missed measurements by more, nearly always falling short, and sometimes had the wrong sign.", "The highest power factor is sought among the dopings of 10¹⁷ to 10²¹ per cm³ that give the coefficient the carriers' own sign, and leave the Fermi level within 0.5 eV of the gap.", "Doping only moves the Fermi level in the static crystal's bands, which is crude at 10²¹ per cm³. Phonon drag and polarons are left out, and whether the crystal can be so doped or so heated isn't calculated.", "The remaining notes are on the crystal's structure and ground state.", "The gap in r²SCAN is typically 20 to 30% too narrow, by our tests."], "caution": "Some of these results are doubtful; see the notes after them.", "values": {"net_doping_per_cm3": [1e+18, 1e+19, 1e+20, 1e+21], "seebeck_coefficient_microvolt_per_K": {"300 K": [-577, -380, -194, -67], "600 K": [-678, -480, -286, -118], "900 K": [-731, -533, -337, -153]}, "seebeck_coefficient_with_scattering_by_density_of_states_microvolt_per_K": {"300 K": [-509, -313, -131, -37], "600 K": [-612, -414, -223, -82], "900 K": [-675, -477, -283, -116]}, "seebeck_coefficient_by_axis_microvolt_per_K": {"best conducting": {"300 K": [-582, -386, -200, -65], "600 K": [-679, -481, -286, -111], "900 K": [-724, -526, -329, -140]}, "second": {"300 K": [-569, -371, -184, -70], "600 K": [-677, -479, -286, -134], "900 K": [-744, -546, -351, -175]}, "third": {"300 K": [-580, -383, -199, -67], "600 K": [-680, -482, -287, -109], "900 K": [-724, -526, -328, -136]}}, "conductivity_over_relaxation_time_1e18_per_ohm_m_s": {"300 K": [0.022, 0.22, 2.1, 15], "600 K": [0.017, 0.17, 1.7, 14], "900 K": [0.015, 0.15, 1.5, 13]}, "conductivity_over_relaxation_time_by_axis_1e18_per_ohm_m_s": {"best conducting": {"300 K": [0.028, 0.28, 2.7, 21], "600 K": [0.023, 0.23, 2.2, 19], "900 K": [0.019, 0.19, 1.9, 16]}, "second": {"300 K": [0.024, 0.24, 2.3, 14], "600 K": [0.018, 0.18, 1.8, 14], "900 K": [0.016, 0.16, 1.6, 15]}, "third": {"300 K": [0.014, 0.14, 1.3, 10], "600 K": [0.011, 0.11, 1.1, 9.1], "900 K": [0.0096, 0.096, 0.94, 8.0]}}, "fermi_level_above_the_conduction_band_bottom_eV": {"300 K": [-0.11, -0.05, 0.02, 0.15], "600 K": [-0.28, -0.16, -0.04, 0.13], "900 K": [-0.48, -0.3, -0.12, 0.1]}, "conductivity_mass_in_electron_masses": {"300 K": [1.3, 1.3, 1.4, 1.9], "600 K": [1.6, 1.6, 1.7, 2.0], "900 K": [1.9, 1.9, 1.9, 2.2]}, "seebeck_mass_in_electron_masses": {"300 K": [1.9, 1.9, 2.0, 2.3], "600 K": [2.1, 2.1, 2.1, 2.2], "900 K": [2.1, 2.1, 2.1, 2.1]}, "highest_power_factor_over_relaxation_time_1e10_W_per_m_K2_s": {"300 K": 8.5, "600 K": 21, "900 K": 31}, "doping_at_that_power_factor_per_cm3": {"300 K": 2e+20, "600 K": 6e+20, "900 K": 8e+20}, "seebeck_coefficient_at_that_power_factor_microvolt_per_K": {"300 K": -137, "600 K": -151, "900 K": -167}, "gap_of_these_bands_eV": 3.18}, "structure": {"cell": {"a": 4.444, "b": 5.321, "c": 6.231, "beta": 105.59}, "sites": [["La", "2e", 0.1629, 0.25, 0.2966], ["As", "2e", 0.4223, 0.25, 0.8532], ["O", "2e", 0.8272, 0.25, 0.8797], ["O", "4f", 0.3071, 0.0031, 0.6581]], "relaxed_in": "r²SCAN", "starting_structure": "a calculated one from the Materials Project"}, "ground_state": {"method": "r²SCAN", "program": "dft", "energy_above_hull_meV_per_atom": 0, "magnetic_order": "none"}, "notes_on_the_results": {"notes": ["The bands have a gap of 3.18 eV, against a gap of 3.18 eV without spin–orbit coupling. r²SCAN puts empty f bands too low and filled ones too high, so these results would be unreliable if the narrow f bands of La lay near a band edge, which this calculation doesn't tell.", "Within 0.3 eV of their bottom, the conduction bands have minima at a point near k = (0.5, 0.22, −0.5) (2 valleys). Here k is in the reciprocal axes of the conventional cell. Valleys with a barrier of under 15 meV between them count as one."], "on_the_method": {"known_error": "In our only tests with gaps over 1 eV in r²SCAN, on three oxides and TiCoSb, whose gaps reach 2.2 eV, it fell short of all 14 measured coefficients, typically by a third."}}, "run_times": {"this_property": ["r²SCAN+SOC single point with band energies, 3 runs (10 atoms, 60 k-points): from 11 s (bands at 36 k-points) to 34 s (bands at 201 k-points) on 16 vCPUs (AMD EPYC), summing to 64 s.", "BoltzTraP2, band interpolation and Boltzmann transport (10 atoms, 11 bands, 297 irreducible k-points): 8 s on 4 vCPUs (AMD EPYC).", "BoltzTraP2, band interpolation and search for valleys (10 atoms, 11 bands, 297 irreducible k-points): 4 s on 4 vCPUs (AMD EPYC).", "Together these used 18 vCPU-minutes."]}}